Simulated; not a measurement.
{"material": "amorphous Si₀.₈Ta₀.₂O₂.₁ on InGaAs₂", "family": "amorphous insulators on silicon, germanium and other cubic channels", "design": {"channel": "InGaAs2", "host": "Si", "guest": "Ta", "share": 0.2, "nitrogen": 0}, "what": "one periodic stack of amorphous Si₀.₈Ta₀.₂O₂.₁ and InGaAs₂(001), with two interfaces", "formula": "Ga24In24Ta10As40O117Si40", "method": "A stack is periodic, with two abrupt interfaces on InGaAs₂(001), and has no native oxide, interlayer, hydrogen or fixed charge. Both of the channel's faces end in Ga and In. The insulator has just enough extra anions to take the electrons of the faces' cut bonds. The channel is an unstrained, ordered cell of eight atoms, and not a random alloy. The insulator was melted and quenched between the faces by the learned potential PET-MAD, with every mass set to 25 u, under restraints that keep the channel whole, its back bonds free of anions, the anions apart and the film unpolarised. Then r²SCAN relaxed it for up to about eight steps at one k-point, with the channel's inner planes held, and lined up the two sides by the potentials at their atoms. The insulator's edges are medians over 6 cells of the glass alone, which PET-MAD quenched and r²SCAN relaxed. They are from PBE0 with 1/ε∞ of exact exchange, in one snapshot of PET-MAD's zero-point and 300 K vibrations. The channel's edges are HSE06's at r²SCAN's lattice, with the valence edge raised as spin–orbit coupling raises r²SCAN's. The code is our DFT code, but for the channel's lattice and spin–orbit shift and the glass's ε∞, which are VASP's.", "check_against_measurements": {"summary": "This method failed its check, against internal photoemission from one group on 12 channels and photoemission from seven groups on silicon. Between channels, a change in the insulator's conduction edge over the channel's valence edge was 0.68 eV off (root mean square), where 0.5 was allowed and predicting no change gives 0.70. A change of insulator was 0.69 eV off for electrons, against 0.64, and 0.87 for holes, against 0.92. Without silica, both were about twice as far off as predicting no change. Against internal photoemission, the conduction edges of insulators other than silica lay 0.5 eV too low on silicon, on average, and 0.5 eV too high on germanium. Barriers for holes were 0.7 eV too high on average, and Al₂O₃'s and HfO₂'s on silicon 0.9 to 2.3 eV too high. Nine of the alloy channels weren't compared, SiGe among them. The channel's gap, which the barrier for electrons subtracts, is unchecked, as are the density, the permittivity and the bonds.", "properties": {}}, "caveats": ["The potential feels no long-range field, and it sets where the ions near the interface end up, and so the interface's dipole. Melting eight pairs again in r²SCAN moved their mean barriers by up to 0.7 eV, and the standard errors leave that out.", "A stack has a gap if r²SCAN gives it over 0.3 eV at its one k-point. The others are averaged in, and the mean is unsound if they are the majority.", "By our own rule, a cell is partly crystallised if its cations' strongest Bragg peak is over half a perfect crystal's. Glassy ones have 0.15 to 0.4 of it, and some lie between.", "The hybrid's gaps of these glasses can miss those of real films by about 2 eV either way. Silica's is 9.9 eV against a measured 8.9 (Afanas'ev and Stesmans, 2000)."], "this_stack": {"electron_barrier_ev": 4.139, "hole_barrier_ev": 3.583, "r2scan_gap_at_one_k_point_ev": 1.455}, "mean_of_all_stacks": {"electron_barrier_ev": 3.354, "hole_barrier_ev": 4.369, "percent_with_a_gap": 100.0}, "partly_crystallised": false, "strongest_bragg_peak_of_the_cations": 0.125, "mean_atom_of_the_channel_faces": {"bonds_to_insulator_anions": 2.0, "bonds_to_insulator_cations": 0.0, "bonds_along_the_face": 0.0, "share_with_under_four_bonds": 0.125}, "largest_force_left_ev_angstrom": 0.036, "quench_ps": 13.8, "structure_from_learned_potential": {"lattice_angstrom": [[11.782, 0.0, 0.0], [0.0, 11.782, 0.0], [0.0, 0.0, 33.808]], "sites_fractional": [["Ga", 0.0091, 0.0093, 0.4283], ["In", 0.209, 0.2232, 0.4298], ["Ga", 0.9574, 0.4871, 0.4358], ["In", 0.3003, 0.7885, 0.4323], ["Ga", 0.4717, 0.0249, 0.4515], ["In", 0.732, 0.2158, 0.4257], ["Ga", 0.4953, 0.4641, 0.4348], ["In", 0.7598, 0.7696, 0.4337], ["As", 0.0977, 0.3793, 0.3932], ["As", 0.3772, 0.1246, 0.3942], ["As", 0.1228, 0.8683, 0.3933], ["As", 0.3937, 0.6173, 0.3957], ["As", 0.6074, 0.3591, 0.386], ["As", 0.8905, 0.124, 0.3855], ["As", 0.6029, 0.8815, 0.3962], ["As", 0.8835, 0.6329, 0.3909], ["Ga", 0.0007, 0.2553, 0.3458], ["In", 0.2505, 0.9987, 0.3482], ["Ga", 0.0011, 0.7487, 0.3478], ["In", 0.2478, 0.5004, 0.351], ["Ga", 0.4903, 0.2423, 0.3462], ["In", 0.7421, 0.9891, 0.349], ["Ga", 0.5082, 0.7499, 0.3503], ["In", 0.7476, 0.4992, 0.3495], ["As", 0.1151, 0.125, 0.3049], ["As", 0.385, 0.375, 0.3049], ["As", 0.1151, 0.625, 0.3049], ["As", 0.385, 0.875, 0.3049], ["As", 0.6151, 0.125, 0.3049], ["As", 0.885, 0.375, 0.3049], ["As", 0.6151, 0.625, 0.3049], ["As", 0.885, 0.875, 0.3049], ["Ga", 0.0, 0.0, 0.2614], ["In", 0.25, 0.25, 0.2614], ["Ga", 0.0, 0.5, 0.2614], ["In", 0.25, 0.75, 0.2614], ["Ga", 0.5, 0.0, 0.2614], ["In", 0.75, 0.25, 0.2614], ["Ga", 0.5, 0.5, 0.2614], ["In", 0.75, 0.75, 0.2614], ["As", 0.1151, 0.375, 0.2178], ["As", 0.385, 0.125, 0.2178], ["As", 0.1151, 0.875, 0.2178], ["As", 0.385, 0.625, 0.2178], ["As", 0.6151, 0.375, 0.2178], ["As", 0.885, 0.125, 0.2178], ["As", 0.6151, 0.875, 0.2178], ["As", 0.885, 0.625, 0.2178], ["Ga", 0.0, 0.25, 0.1742], ["In", 0.25, 0.0, 0.1742], ["Ga", 0.0, 0.75, 0.1742], ["In", 0.25, 0.5, 0.1742], ["Ga", 0.5, 0.25, 0.1742], ["In", 0.75, 0.0, 0.1742], ["Ga", 0.5, 0.75, 0.1742], ["In", 0.75, 0.5, 0.1742], ["As", 0.1151, 0.125, 0.1307], ["As", 0.385, 0.375, 0.1307], ["As", 0.1151, 0.625, 0.1307], ["As", 0.385, 0.875, 0.1307], ["As", 0.6151, 0.125, 0.1307], ["As", 0.885, 0.375, 0.1307], ["As", 0.6151, 0.625, 0.1307], ["As", 0.885, 0.875, 0.1307], ["Ga", 0.9994, 0.0069, 0.0869], ["In", 0.2484, 0.247, 0.0865], ["Ga", 0.0058, 0.4935, 0.0899], ["In", 0.2484, 0.7534, 0.0873], ["Ga", 0.4988, 0.0086, 0.0872], ["In", 0.7483, 0.2472, 0.0857], ["Ga", 0.4986, 0.5055, 0.0892], ["In", 0.7444, 0.7546, 0.0893], ["As", 0.1117, 0.3713, 0.0429], ["As", 0.3868, 0.1345, 0.04], ["As", 0.116, 0.8868, 0.0429], ["As", 0.4062, 0.6427, 0.0468], ["As", 0.6204, 0.3907, 0.045], ["As", 0.8837, 0.1255, 0.0395], ["As", 0.6268, 0.893, 0.0462], ["As", 0.8838, 0.6192, 0.0536], ["Ga", 0.9789, 0.2655, 0.9952], ["In", 0.3046, 0.9516, 0.0052], ["Ga", 0.9916, 0.7437, 0.0124], ["In", 0.2537, 0.5187, 0.0166], ["Ga", 0.4899, 0.2974, 0.001], ["In", 0.7833, 0.9688, 0.9959], ["Ga", 0.5326, 0.7729, 0.9986], ["In", 0.7745, 0.4964, 0.0029], ["O", 0.4645, 0.2846, 0.6739], ["O", 0.9026, 0.2636, 0.6676], ["O", 0.9345, 0.7285, 0.5433], ["O", 0.8743, 0.923, 0.4462], ["Si", 0.8722, 0.1697, 0.8198], ["Si", 0.0669, 0.7721, 0.8168], ["O", 0.1629, 0.7142, 0.8452], ["O", 0.2711, 0.4076, 0.7169], ["Si", 0.5328, 0.1635, 0.9236], ["O", 0.2117, 0.2736, 0.4903], ["O", 0.8179, 0.4188, 0.443], ["Si", 0.1553, 0.9906, 0.8493], ["O", 0.2485, 0.907, 0.8714], ["O", 0.1856, 0.2309, 0.9049], ["O", 0.8164, 0.0405, 0.8189], ["O", 0.01, 0.5067, 0.4854], ["O", 0.6011, 0.0816, 0.8109], ["O", 0.3865, 0.0841, 0.6585], ["Ta", 0.0257, 0.1788, 0.9019], ["O", 0.8489, 0.9977, 0.6748], ["O", 0.6578, 0.7029, 0.9754], ["O", 0.3987, 0.8935, 0.4623], ["O", 0.8938, 0.5614, 0.8745], ["O", 0.8252, 0.5916, 0.954], ["Si", 0.8484, 0.3927, 0.5504], ["O", 0.444, 0.5402, 0.7323], ["O", 0.3708, 0.5431, 0.6607], ["Ta", 0.5894, 0.1766, 0.5089], ["Si", 0.7229, 0.4305, 0.4782], ["Si", 0.1653, 0.3727, 0.7459], ["O", 0.5648, 0.2082, 0.9674], ["O", 0.2298, 0.0121, 0.5278], ["Si", 0.2773, 0.2092, 0.81], ["O", 0.7712, 0.3804, 0.9072], ["O", 0.153, 0.7516, 0.9222], ["Ta", 0.5987, 0.246, 0.7039], ["O", 0.607, 0.3901, 0.728], ["O", 0.2641, 0.2731, 0.6398], ["O", 0.6762, 0.7334, 0.6458], ["O", 0.3108, 0.2922, 0.8457], ["O", 0.6678, 0.8655, 0.8007], ["O", 0.9876, 0.1782, 0.8448], ["O", 0.6531, 0.6105, 0.7111], ["O", 0.5412, 0.1375, 0.7379], ["Si", 0.2406, 0.9181, 0.5637], ["O", 0.5646, 0.8562, 0.5964], ["Si", 0.1518, 0.2599, 0.6131], ["O", 0.36, 0.85, 0.5648], ["O", 0.3996, 0.1814, 0.7911], ["O", 0.6927, 0.2912, 0.4816], ["O", 0.1835, 0.9817, 0.6762], ["O", 0.6305, 0.2071, 0.8943], ["O", 0.8987, 0.389, 0.9762], ["O", 0.7942, 0.8862, 0.611], ["Si", 0.4451, 0.3342, 0.5695], ["O", 0.6177, 0.1015, 0.4551], ["O", 0.9981, 0.3465, 0.8998], ["Si", 0.1209, 0.0181, 0.6354], ["O", 0.7439, 0.6761, 0.8333], ["O", 0.2043, 0.2819, 0.779], ["O", 0.7776, 0.4695, 0.5196], ["O", 0.2694, 0.5721, 0.9541], ["Si", 0.4753, 0.6948, 0.8949], ["Si", 0.4358, 0.8683, 0.7472], ["O", 0.2347, 0.6255, 0.7192], ["O", 0.6712, 0.9511, 0.8704], ["O", 0.4074, 0.2064, 0.9115], ["O", 0.4904, 0.9192, 0.706], ["O", 0.0868, 0.3803, 0.6126], ["Si", 0.3052, 0.2825, 0.8927], ["Si", 0.0486, 0.7894, 0.5269], ["O", 0.013, 0.6172, 0.7076], ["O", 0.0653, 0.314, 0.7213], ["O", 0.8036, 0.7477, 0.904], ["Si", 0.4698, 0.5458, 0.6272], ["O", 0.0966, 0.1047, 0.4627], ["O", 0.8586, 0.0864, 0.4974], ["O", 0.2314, 0.5049, 0.4936], ["O", 0.8497, 0.4282, 0.7369], ["Si", 0.2975, 0.3844, 0.4974], ["Si", 0.3795, 0.4949, 0.9386], ["O", 0.0536, 0.5464, 0.9316], ["O", 0.1065, 0.5419, 0.5573], ["O", 0.9456, 0.7548, 0.8387], ["O", 0.9343, 0.2963, 0.5308], ["Si", 0.6889, 0.7998, 0.6045], ["O", 0.0857, 0.1508, 0.6318], ["Ta", 0.8463, 0.1623, 0.551], ["Si", 0.3881, 0.2148, 0.6426], ["Si", 0.1106, 0.6147, 0.7417], ["O", 0.3067, 0.8629, 0.7284], ["O", 0.7556, 0.201, 0.7145], ["O", 0.3316, 0.4138, 0.9052], ["O", 0.0283, 0.5943, 0.6304], ["O", 0.3429, 0.7139, 0.8905], ["O", 0.5988, 0.5308, 0.6438], ["O", 0.091, 0.9087, 0.8171], ["O", 0.8253, 0.5752, 0.6625], ["Si", 0.8788, 0.9527, 0.4936], ["O", 0.7741, 0.691, 0.4874], ["O", 0.4523, 0.1035, 0.5012], ["O", 0.4544, 0.6615, 0.6008], ["Si", 0.44, 0.7978, 0.5997], ["O", 0.0078, 0.9025, 0.5031], ["Si", 0.6927, 0.6102, 0.6657], ["O", 0.0796, 0.0291, 0.887], ["O", 0.5294, 0.0251, 0.9243], ["O", 0.5432, 0.8034, 0.9112], ["Si", 0.4959, 0.0914, 0.781], ["Ta", 0.6082, 0.7101, 0.8061], ["O", 0.8724, 0.802, 0.9802], ["O", 0.1188, 0.6979, 0.4996], ["O", 0.8994, 0.2113, 0.7756], ["Si", 0.6141, 0.9228, 0.9121], ["O", 0.1806, 0.2258, 0.5669], ["Ta", 0.8049, 0.1473, 0.6571], ["Ta", 0.9041, 0.2951, 0.7276], ["O", 0.5197, 0.6759, 0.8501], ["Si", 0.7601, 0.2527, 0.8889], ["O", 0.3391, 0.3702, 0.542], ["Si", 0.8017, 0.7477, 0.5292], ["Ta", 0.9115, 0.4624, 0.9183], ["Si", 0.6922, 0.984, 0.8242], ["O", 0.6507, 0.1872, 0.6517], ["O", 0.3716, 0.8303, 0.6402], ["O", 0.4019, 0.8344, 0.9795], ["O", 0.7096, 0.9043, 0.9462], ["O", 0.4917, 0.7588, 0.7676], ["O", 0.0796, 0.714, 0.7736], ["O", 0.1379, 0.8281, 0.5601], ["Si", 0.9476, 0.6395, 0.6666], ["O", 0.0084, 0.0964, 0.548], ["O", 0.9206, 0.775, 0.6639], ["O", 0.4069, 0.4207, 0.9786], ["Si", 0.8932, 0.8972, 0.6447], ["O", 0.7898, 0.8857, 0.521], ["O", 0.6877, 0.1045, 0.5429], ["O", 0.78, 0.2533, 0.8413], ["Si", 0.1427, 0.635, 0.9471], ["O", 0.4339, 0.2217, 0.597], ["O", 0.6119, 0.5032, 0.4677], ["O", 0.2175, 0.0932, 0.8258], ["O", 0.3892, 0.3783, 0.4619], ["O", 0.7204, 0.7196, 0.5666], ["Si", 0.5789, 0.5237, 0.7378], ["O", 0.2203, 0.9918, 0.603], ["O", 0.5436, 0.3065, 0.5379], ["O", 0.4796, 0.5811, 0.9237], ["Si", 0.2259, 0.7756, 0.8817], ["Si", 0.7788, 0.7272, 0.9514], ["O", 0.8486, 0.1135, 0.6038], ["O", 0.6116, 0.5652, 0.7818], ["Si", 0.0348, 0.4988, 0.596], ["O", 0.4372, 0.9685, 0.7797], ["O", 0.9063, 0.4772, 0.5812], ["O", 0.0113, 0.9414, 0.6258], ["O", 0.1164, 0.4923, 0.7642], ["Si", 0.1135, 0.5602, 0.5095], ["O", 0.0323, 0.1685, 0.9593], ["Ta", 0.3442, 0.9389, 0.6789], ["O", 0.1165, 0.663, 0.9934], ["O", 0.4606, 0.4413, 0.5975], ["Si", 0.8493, 0.6863, 0.8631], ["Si", 0.329, 0.5295, 0.7067], ["O", 0.7671, 0.2977, 0.5705], ["Ta", 0.1362, 0.1393, 0.522], ["O", 0.8548, 0.1705, 0.9095]]}, "structure_after_r2scan": {"lattice_angstrom": [[11.782, 0.0, 0.0], [0.0, 11.782, 0.0], [0.0, 0.0, 33.808]], "sites_fractional": [["Ga", 0.0059, 0.0057, 0.4277], ["In", 0.2017, 0.2207, 0.4292], ["Ga", 0.9537, 0.486, 0.4359], ["In", 0.2986, 0.7872, 0.4327], ["Ga", 0.4639, 0.0306, 0.4518], ["In", 0.7291, 0.2152, 0.4257], ["Ga", 0.4923, 0.4625, 0.4345], ["In", 0.7576, 0.7661, 0.433], ["As", 0.0942, 0.3789, 0.393], ["As", 0.3728, 0.127, 0.394], ["As", 0.1213, 0.8651, 0.3933], ["As", 0.3928, 0.6175, 0.3957], ["As", 0.6052, 0.3583, 0.3855], ["As", 0.8878, 0.1235, 0.3856], ["As", 0.6005, 0.8792, 0.3965], ["As", 0.8839, 0.6323, 0.3906], ["Ga", 0.9993, 0.254, 0.3458], ["In", 0.2489, 0.9968, 0.3485], ["Ga", 0.0008, 0.7485, 0.3474], ["In", 0.247, 0.4995, 0.3515], ["Ga", 0.488, 0.2411, 0.3459], ["In", 0.7401, 0.9869, 0.3493], ["Ga", 0.5069, 0.7494, 0.35], ["In", 0.7472, 0.4984, 0.3497], ["As", 0.1151, 0.125, 0.3049], ["As", 0.385, 0.375, 0.3049], ["As", 0.1151, 0.625, 0.3049], ["As", 0.385, 0.875, 0.3049], ["As", 0.6151, 0.125, 0.3049], ["As", 0.885, 0.375, 0.3049], ["As", 0.6151, 0.625, 0.3049], ["As", 0.885, 0.875, 0.3049], ["Ga", 0.0, 0.0, 0.2614], ["In", 0.25, 0.25, 0.2614], ["Ga", 0.0, 0.5, 0.2614], ["In", 0.25, 0.75, 0.2614], ["Ga", 0.5, 0.0, 0.2614], ["In", 0.75, 0.25, 0.2614], ["Ga", 0.5, 0.5, 0.2614], ["In", 0.75, 0.75, 0.2614], ["As", 0.1151, 0.375, 0.2178], ["As", 0.385, 0.125, 0.2178], ["As", 0.1151, 0.875, 0.2178], ["As", 0.385, 0.625, 0.2178], ["As", 0.6151, 0.375, 0.2178], ["As", 0.885, 0.125, 0.2178], ["As", 0.6151, 0.875, 0.2178], ["As", 0.885, 0.625, 0.2178], ["Ga", 0.0, 0.25, 0.1742], ["In", 0.25, 0.0, 0.1742], ["Ga", 0.0, 0.75, 0.1742], ["In", 0.25, 0.5, 0.1742], ["Ga", 0.5, 0.25, 0.1742], ["In", 0.75, 0.0, 0.1742], ["Ga", 0.5, 0.75, 0.1742], ["In", 0.75, 0.5, 0.1742], ["As", 0.1151, 0.125, 0.1307], ["As", 0.385, 0.375, 0.1307], ["As", 0.1151, 0.625, 0.1307], ["As", 0.385, 0.875, 0.1307], ["As", 0.6151, 0.125, 0.1307], ["As", 0.885, 0.375, 0.1307], ["As", 0.6151, 0.625, 0.1307], ["As", 0.885, 0.875, 0.1307], ["Ga", 0.9995, 0.0065, 0.0867], ["In", 0.2481, 0.2479, 0.0862], ["Ga", 0.0063, 0.4934, 0.0894], ["In", 0.2501, 0.7523, 0.0865], ["Ga", 0.4992, 0.0084, 0.0867], ["In", 0.7479, 0.2465, 0.0853], ["Ga", 0.4988, 0.5051, 0.088], ["In", 0.7445, 0.7541, 0.0891], ["As", 0.1124, 0.3721, 0.0416], ["As", 0.3876, 0.1355, 0.0398], ["As", 0.117, 0.8874, 0.0424], ["As", 0.4087, 0.6445, 0.0449], ["As", 0.6178, 0.3855, 0.0428], ["As", 0.8839, 0.1239, 0.0394], ["As", 0.6287, 0.8941, 0.0458], ["As", 0.8838, 0.6188, 0.0528], ["Ga", 0.9816, 0.2615, 0.9949], ["In", 0.3029, 0.9563, 0.0033], ["Ga", 0.9929, 0.7443, 0.0118], ["In", 0.2552, 0.5197, 0.0149], ["Ga", 0.4838, 0.2951, 0.9981], ["In", 0.7842, 0.9685, 0.9944], ["Ga", 0.5358, 0.7793, 0.9962], ["In", 0.7791, 0.4874, 0.0033], ["O", 0.4646, 0.2885, 0.6729], ["O", 0.8972, 0.2536, 0.6663], ["O", 0.9325, 0.7237, 0.5432], ["O", 0.8723, 0.9183, 0.4453], ["Si", 0.8767, 0.1702, 0.8184], ["Si", 0.0687, 0.7677, 0.8159], ["O", 0.1683, 0.7126, 0.8433], ["O", 0.2698, 0.4085, 0.7118], ["Si", 0.5238, 0.1641, 0.9158], ["O", 0.2069, 0.2709, 0.4896], ["O", 0.8142, 0.4179, 0.4429], ["Si", 0.1539, 0.9888, 0.8468], ["O", 0.2488, 0.9077, 0.8687], ["O", 0.1882, 0.2289, 0.9074], ["O", 0.8209, 0.0411, 0.8177], ["O", 0.0052, 0.502, 0.4858], ["O", 0.6061, 0.0812, 0.8096], ["O", 0.387, 0.0868, 0.6572], ["Ta", 0.0279, 0.1762, 0.901], ["O", 0.8416, 0.9881, 0.6739], ["O", 0.6611, 0.7095, 0.9732], ["O", 0.3937, 0.8977, 0.4615], ["O", 0.8906, 0.5593, 0.8743], ["O", 0.8254, 0.5836, 0.9538], ["Si", 0.8442, 0.388, 0.5499], ["O", 0.4414, 0.5397, 0.7329], ["O", 0.3749, 0.5503, 0.6602], ["Ta", 0.5838, 0.1793, 0.5088], ["Si", 0.7189, 0.4303, 0.4779], ["Si", 0.1674, 0.3675, 0.7411], ["O", 0.5395, 0.205, 0.961], ["O", 0.2258, 0.008, 0.5272], ["Si", 0.271, 0.2101, 0.8084], ["O", 0.773, 0.3768, 0.9069], ["O", 0.1516, 0.7519, 0.9199], ["Ta", 0.5945, 0.247, 0.7046], ["O", 0.6063, 0.3929, 0.7272], ["O", 0.2646, 0.2733, 0.6385], ["O", 0.6756, 0.7319, 0.6441], ["O", 0.2701, 0.3058, 0.8421], ["O", 0.6747, 0.8675, 0.7968], ["O", 0.9923, 0.1794, 0.8433], ["O", 0.6474, 0.6118, 0.7088], ["O", 0.5274, 0.1493, 0.7403], ["Si", 0.2384, 0.9147, 0.5631], ["O", 0.5681, 0.8571, 0.594], ["Si", 0.1514, 0.2564, 0.6124], ["O", 0.3595, 0.8495, 0.564], ["O", 0.4048, 0.1855, 0.8014], ["O", 0.6876, 0.2911, 0.4811], ["O", 0.1851, 0.9814, 0.6765], ["O", 0.6353, 0.2028, 0.8922], ["O", 0.9026, 0.3851, 0.9752], ["O", 0.7992, 0.8779, 0.6085], ["Si", 0.4426, 0.3364, 0.5684], ["O", 0.6103, 0.1045, 0.4547], ["O", 0.0009, 0.3441, 0.8981], ["Si", 0.1217, 0.015, 0.6358], ["O", 0.7441, 0.6814, 0.8338], ["O", 0.2152, 0.269, 0.7701], ["O", 0.773, 0.4664, 0.5197], ["O", 0.2697, 0.5749, 0.9522], ["Si", 0.4776, 0.6979, 0.8938], ["Si", 0.4359, 0.8751, 0.7474], ["O", 0.2342, 0.6255, 0.7184], ["O", 0.6728, 0.9441, 0.8675], ["O", 0.4093, 0.214, 0.8965], ["O", 0.4916, 0.9295, 0.7069], ["O", 0.0836, 0.3751, 0.6119], ["Si", 0.2965, 0.289, 0.8884], ["Si", 0.0462, 0.7847, 0.5265], ["O", 0.0126, 0.6109, 0.7069], ["O", 0.0636, 0.3111, 0.7176], ["O", 0.8075, 0.7474, 0.9047], ["Si", 0.4702, 0.5483, 0.6256], ["O", 0.0928, 0.101, 0.4621], ["O", 0.8538, 0.0807, 0.4969], ["O", 0.2273, 0.5011, 0.4923], ["O", 0.8487, 0.4248, 0.7336], ["Si", 0.2936, 0.3809, 0.4964], ["Si", 0.3785, 0.4968, 0.9362], ["O", 0.054, 0.5457, 0.9306], ["O", 0.1043, 0.5369, 0.5568], ["O", 0.9499, 0.7509, 0.8395], ["O", 0.9285, 0.2918, 0.5297], ["Si", 0.6902, 0.7959, 0.6023], ["O", 0.0867, 0.1477, 0.6318], ["Ta", 0.8407, 0.1573, 0.5506], ["Si", 0.3896, 0.2172, 0.6415], ["Si", 0.1108, 0.609, 0.7407], ["O", 0.3091, 0.864, 0.7277], ["O", 0.7509, 0.1984, 0.7147], ["O", 0.3285, 0.4174, 0.9026], ["O", 0.0265, 0.5889, 0.6297], ["O", 0.3454, 0.7192, 0.8903], ["O", 0.6, 0.5285, 0.641], ["O", 0.0899, 0.9048, 0.8152], ["O", 0.8233, 0.5718, 0.6619], ["Si", 0.8758, 0.9472, 0.4927], ["O", 0.7764, 0.683, 0.4859], ["O", 0.445, 0.1094, 0.5012], ["O", 0.4568, 0.664, 0.5994], ["Si", 0.4428, 0.8003, 0.5985], ["O", 0.0046, 0.8974, 0.5026], ["Si", 0.6912, 0.6084, 0.6639], ["O", 0.0796, 0.0271, 0.8851], ["O", 0.5136, 0.0264, 0.9144], ["O", 0.5465, 0.8045, 0.9112], ["Si", 0.4933, 0.0966, 0.7838], ["Ta", 0.611, 0.7146, 0.8048], ["O", 0.8717, 0.8002, 0.9789], ["O", 0.1153, 0.693, 0.499], ["O", 0.9037, 0.21, 0.7738], ["Si", 0.6099, 0.9291, 0.9093], ["O", 0.1795, 0.2205, 0.5665], ["Ta", 0.7971, 0.1375, 0.6568], ["Ta", 0.9026, 0.2909, 0.7252], ["O", 0.5205, 0.682, 0.8486], ["Si", 0.763, 0.2507, 0.8872], ["O", 0.3352, 0.3671, 0.5409], ["Si", 0.8005, 0.7405, 0.5279], ["Ta", 0.9141, 0.4586, 0.9173], ["Si", 0.6971, 0.983, 0.8222], ["O", 0.643, 0.177, 0.6532], ["O", 0.3801, 0.8341, 0.6398], ["O", 0.4032, 0.8394, 0.9789], ["O", 0.6987, 0.9328, 0.9451], ["O", 0.4924, 0.7652, 0.7674], ["O", 0.0778, 0.7062, 0.7731], ["O", 0.1367, 0.8233, 0.5595], ["Si", 0.9467, 0.6342, 0.6661], ["O", 0.0041, 0.0934, 0.5475], ["O", 0.9209, 0.7698, 0.6636], ["O", 0.404, 0.4228, 0.9766], ["Si", 0.8929, 0.8911, 0.644], ["O", 0.7863, 0.8781, 0.5193], ["O", 0.6816, 0.1029, 0.5419], ["O", 0.785, 0.2544, 0.8397], ["Si", 0.1426, 0.6363, 0.9454], ["O", 0.4356, 0.2238, 0.5961], ["O", 0.6083, 0.5033, 0.4672], ["O", 0.2123, 0.0921, 0.8226], ["O", 0.3863, 0.3747, 0.4612], ["O", 0.7181, 0.7125, 0.565], ["Si", 0.5771, 0.526, 0.7371], ["O", 0.2192, 0.9867, 0.6028], ["O", 0.5428, 0.3124, 0.5372], ["O", 0.4802, 0.5818, 0.9216], ["Si", 0.2277, 0.7768, 0.88], ["Si", 0.7843, 0.7175, 0.9512], ["O", 0.8414, 0.1075, 0.6034], ["O", 0.6144, 0.5693, 0.7805], ["Si", 0.0322, 0.4936, 0.5953], ["O", 0.4317, 0.9755, 0.7802], ["O", 0.9037, 0.4716, 0.5807], ["O", 0.0115, 0.9388, 0.6268], ["O", 0.1203, 0.4846, 0.762], ["Si", 0.1101, 0.5556, 0.5091], ["O", 0.0297, 0.1636, 0.9583], ["Ta", 0.3468, 0.9419, 0.6783], ["O", 0.1165, 0.6641, 0.9918], ["O", 0.4525, 0.4444, 0.5963], ["Si", 0.8504, 0.686, 0.8633], ["Si", 0.3294, 0.5315, 0.7054], ["O", 0.7631, 0.2936, 0.5704], ["Ta", 0.1325, 0.136, 0.5217], ["O", 0.858, 0.1679, 0.9073]]}, "definitions": "The barrier for holes is the channel's valence edge less the insulator's, and that for electrons is the insulator's conduction edge less the channel's. By our own rule, the glass's valence edge passes over one filled level for every 20 anions, which in oxides usually puts it 0.2 to 0.7 eV under the highest, and with nitrogen can put it further. Its conduction edge passes over up to as many empty levels that are spread over fewer than ten atoms.", "run_times": ["r²SCAN and HSE06 on the channel's crystal in our DFT code (8 atoms): 279 s on 16 vCPUs (AMD EPYC).", "melt, quench and vibrations of the glass with PET-MAD, 6 runs (124 atoms): 1,035 to 2,204 s each on 4 vCPUs (AMD EPYC, Intel Xeon).", "r²SCAN relaxation of the glass in our DFT code, 6 runs (124 atoms): 179 to 843 s each on 16 vCPUs (AMD EPYC).", "levels of the glass in our DFT code, once with HSE06 and twice with dielectric-dependent PBE0, 6 runs (124 atoms): 319 to 1,192 s each on 16 vCPUs (AMD EPYC, Intel Xeon).", "melt and quench of the insulator on the channel with PET-MAD, 10 runs (255 atoms): 562 to 2,476 s each on 16 vCPUs (AMD EPYC, Intel Xeon).", "r²SCAN relaxation of the stack in our DFT code, 10 runs (255 atoms): 266 to 487 s each on 16 vCPUs (AMD EPYC, Intel Xeon)."]}